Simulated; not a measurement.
{"subject": "A step of wet etching: the Ge–H bond of GeH(GeH₃)(OH)–H, attacked in water by water, with 3 further water molecules", "context": "The cluster is a free molecule that stands for one site of germanium, with no lattice to hold it. The etchant is met in rinses and every aqueous bath. Clusters and etchants are crossed systematically, so this needn't be a workable etch, and one step's rate isn't a film's etch rate.", "cluster_smiles": "[OH][GeH:1]([GeH3])[H:2]", "etchant_smiles": "[OH2:3]", "numbered_atoms": "1 is the centre, 2 leaves it, and 3 or an atom like it attacks. Protons on N, O, S and halogens are free to move, so the names are of the starting forms.", "total_charge": 0, "method": {"search": "A learned potential (OrbMol-v2), with a correction for the solvent that we fitted to DFT, searched at random for the complexes, intermediates and saddles, with protons passing directly or by way of the other molecules. It kept only paths on which the named etchant breaks the named bond, though a water may bind the centre too, and which leave the cluster's other bonds whole. So an attack by another of the molecules, on another bond or on a capping group may be faster. Most of that search ran on a quicker network that we taught to copy the potential, which then refined the lowest. All structures are closed shells, so no path by way of radicals, or of the solid's own electrons and holes, was searched.", "structures_and_vibrations": "B3LYP-D4 in PySCF, in a C-PCM continuum of water with SMD's radii (but at least 2 Å for metals), then converged the lowest candidates, followed each saddle downhill to both its ends by relaxations in short steps, and gave the vibrations, by differences of its forces. Its basis is def2-SVP on H to F, and def2-TZVP on heavier atoms without the main groups' f functions, with diffuse functions on N, chalcogens and halogens. Every structure, vibration and energy here is from DFT or beyond. ", "energies": "Final energies are single points by PySCF, in the def2-TZVPD basis with density fitting, in SMD's continuum of water at 25 °C, with SMD18's radii for Br and I and at least 2 Å for each metal. Elements past Kr have def2's scalar-relativistic core potentials, and there is no other relativity, no spin–orbit coupling and no counterpoise correction. The second continuum is C-PCM, with 1.2 times the van der Waals radii (1.32 Å for H, and at least 2.4 Å for metals) and no surface tensions. The values in a vacuum are on the same structures. There most ions with two or more negative charges don't bind their last electrons, which only the basis holds in. CCSD(T) is a composite estimate of its basis limit in a vacuum, with ωB97M-V's solvation energy added: Hartree–Fock in quadruple zeta, MP2's correlation extrapolated from triple and quadruple zeta (both by PySCF), and Psi4's DLPNO-CCSD(T) less its local MP2 in triple zeta, with its normal cut-offs, but for a tight one on pairs and looser ones on triples. The bases are jun-cc-pV(n+d)Z for H, B to F and Al to Cl, cc-pwCVnZ for the d block, and aug-cc-pwCVnZ less its highest diffuse shell for the heavier p block, with core potentials from Cu on. The d block's outer cores and the heavier p block's d shells are correlated, and other cores are frozen. On 14 small reactions of ours, the local approximation was 0.014 eV (0.6% of their mean size) from canonical CCSD(T) on average, and at most 0.04 eV (3%), and bound every complex a little too weakly.", "charges_and_bond_orders": "Charges, Wiberg's bond orders (both in intrinsic atomic orbitals) and frontier levels are ωB97M-V's in SMD. Atoms are numbered by their lines in that point's own structure, and angles are in degrees.", "free_energies": "A free energy adds to each method's energy the zero-point and thermal terms of a rigid rotor and harmonic oscillator, with Grimme's free-rotor entropy for soft modes, at 1 mol/L. Each state is the lowest arrangement that was found for it, with no symmetry number or entropy of conformers, so values are for one bond. Changes of conformer and of hydrogen bonds, the moves of protons away from an intermediate's centre or within the reactants' and products' complexes, and a metal's uptake of water are all taken to be fast.", "barriers_and_rates": "The barrier is the largest rise in free energy along the path, from the separate reactants, their complex, or any intermediate that is reached before that rise's top. B3LYP-D4, with estimated thermal terms, judges which minima off the path are so reached. But where such a minimum seemed deep enough to raise the barrier, and its way in lay within about 30 kJ/mol of that top, ωB97M-V at 25 °C settles it for all methods. Every method's barrier is along the path that is lowest by ωB97M-V, which needn't be its own lowest. Rates are Eyring's, with no tunnelling or recrossing. The continuum is that of pure water at 25 °C at every temperature, which is a rough stand-in for a hot or concentrated bath, and its own entropy is counted in the energy. Bringing molecules together costs a gas's entropy here, so a barrier from the separate reactants probably grows too fast with temperature, by roughly 15 kJ/mol in 100 K, and these rates give no reliable activation energy."}, "known_errors": "These calculations missed their check against measurements, in every method. On 31 measured rates of molecules in water, ωB97M-V's barriers are 13 kJ/mol (17%) off on average, which is over a hundredfold in rate. It orders 49 of 53 clearly different pairs of molecules' rates rightly, but its differences are about as far off as the measured ones are large. Against 19 etch rates of Si, Ge and their compounds, each taken as one site's barrier, it's 27 kJ/mol (30%) off, and orders only 16 of 21 clear pairs rightly, so it doesn't predict selectivities. Its 22 activation energies are 30 kJ/mol (51%) too low on average. No molecule tested an oxidation, fluoride's attack on Si, or any bond of Si or Ge but Si–O, and nothing tested HfO₂, ZrO₂, a low-k film or any III–V compound but AlN. For bonds of Ge, ωB97M-V rightly makes SiGe slower than Si in TMAH, but with a barrier 40 kJ/mol (46%) too high. That of Ge in H₂O₂ is 57 (83%) too high, which wrongly makes it slower than Si there, though it really etches far faster. In our own tests, three new searches in place of the one, with an earlier and less thorough way of following them up, moved 102 barriers by 4 kJ/mol (6%) on average, 13 of them by over 10, and by at most 26. Converging and vibrating the structures again in a triple-zeta basis on every atom moved 21 smaller cases' barriers by 1.2 kJ/mol (1.4%) on average, and by at most 4. The forces leave out the grid's response. Adding it, on a finer grid, moved 34 structures' free energies by 0.3 kJ/mol on average (0.4% of a typical barrier), and by at most 3.", "separate_reactants": {"about": "The zero of every level is the cluster alone at 1 mol/L, and the etchant together with its waters at 13.8 mol/L, which is pure water's 55.3 shared among such clusters, each in the continuum.", "cluster": {"centre": "Ge2", "centre's_charge": 0.71, "centre's_neighbours": [{"atoms": "Ge2–H5", "group": "H, which leaves", "length_ang": 1.545, "bond_order": 0.93, "charge": -0.11}, {"atoms": "Ge2–O1", "group": "OH", "length_ang": 1.837, "bond_order": 0.73, "charge": -0.9, "hydrogen_bonds_accepted": 0, "angle_from_the_leaving_atom": 107}, {"atoms": "Ge2–Ge3", "group": "GeH₃", "length_ang": 2.438, "bond_order": 0.96, "charge": 0.25, "angle_from_the_leaving_atom": 113}, {"atoms": "Ge2–H6", "group": "H", "length_ang": 1.539, "bond_order": 0.95, "charge": -0.1, "angle_from_the_leaving_atom": 110}], "highest_filled_eV": -9.608, "lowest_empty_eV": 1.107}, "etchant_with_its_waters": {"molecules": "4 H₂O", "highest_filled_eV": -11.552}}, "mechanism": "direct: no adduct of the new group was found to lie on the path", "lowest_path_found": [{"point": "the reactants' complex", "molecules": "Ge₂H₆O + 4 H₂O", "free_energy_at_25_C_kJ_per_mol": {"ωB97M-V": 15.7, "PBE0-D3(BJ)": 11.0, "r²SCAN-D4": 11.7, "LC-ωPBE-D3(BJ)": 14.8, "ωB97M-V in C-PCM": 16.1}, "energy_without_thermal_terms_by_ωB97M-V_kJ_per_mol": -29.3, "centre": "Ge2", "centre's_charge": 0.7, "centre's_neighbours": [{"atoms": "Ge2–H4", "group": "H, which leaves", "length_ang": 1.544, "bond_order": 0.94, "charge": -0.1}, {"atoms": "Ge2–O1", "group": "OH", "length_ang": 1.834, "bond_order": 0.73, "charge": -0.86, "hydrogen_bonds_accepted": 1, "angle_from_the_leaving_atom": 107}, {"atoms": "Ge2–Ge3", "group": "GeH₃", "length_ang": 2.438, "bond_order": 0.96, "charge": 0.24, "angle_from_the_leaving_atom": 113}, {"atoms": "Ge2–H10", "group": "H", "length_ang": 1.54, "bond_order": 0.95, "charge": -0.09, "angle_from_the_leaving_atom": 110}]}, {"point": "saddle 1", "what": "Between the two ends of its descents, Ge2–O6 forms, Ge2–H4 breaks, H9 moves from O6 to O5, H14 moves from O5 to O8 and H20 moves from O8 to H4.", "unstable_mode_per_cm": "777i", "that_mode_mostly_changes": ["H4–H20", "O8–H20"], "free_energy_at_25_C_kJ_per_mol": {"ωB97M-V": 163.2, "PBE0-D3(BJ)": 150.5, "r²SCAN-D4": 137.0, "LC-ωPBE-D3(BJ)": 163.3, "ωB97M-V in C-PCM": 174.2}, "energy_without_thermal_terms_by_ωB97M-V_kJ_per_mol": 127.6, "centre": "Ge2", "centre's_charge": 0.87, "centre's_neighbours": [{"atoms": "Ge2–H4", "group": "H, which leaves", "length_ang": 1.796, "bond_order": 0.47, "charge": -0.28}, {"atoms": "Ge2–O1", "group": "OH", "length_ang": 1.968, "bond_order": 0.51, "charge": -0.9, "hydrogen_bonds_accepted": 1, "angle_from_the_leaving_atom": 174}, {"atoms": "Ge2–Ge3", "group": "GeH₃", "length_ang": 2.441, "bond_order": 0.93, "charge": 0.23, "angle_from_the_leaving_atom": 91}, {"atoms": "Ge2–O6", "group": "OH", "length_ang": 1.868, "bond_order": 0.65, "charge": -0.84, "hydrogen_bonds_accepted": 1, "angle_from_the_leaving_atom": 84}, {"atoms": "Ge2–H10", "group": "H", "length_ang": 1.546, "bond_order": 0.89, "charge": -0.12, "angle_from_the_leaving_atom": 88}], "other_changing_bonds": [{"atoms": "H4–H20", "length_ang": 1.116, "bond_order": 0.28}, {"atoms": "O5–H14", "length_ang": 1.494, "bond_order": 0.21}, {"atoms": "O8–H14", "length_ang": 1.044, "bond_order": 0.62}, {"atoms": "O8–H20", "length_ang": 1.13, "bond_order": 0.52}], "other_imaginary_modes_counted_as_real_per_cm": ["44i"]}, {"point": "the products' complex", "molecules": "Ge₂H₆O₂ + H₂ + 3 H₂O", "free_energy_at_25_C_kJ_per_mol": {"ωB97M-V": -2.3, "PBE0-D3(BJ)": 2.3, "r²SCAN-D4": -7.4, "LC-ωPBE-D3(BJ)": -0.2, "ωB97M-V in C-PCM": -1.2}, "energy_without_thermal_terms_by_ωB97M-V_kJ_per_mol": -23.5, "centre": "Ge2", "centre's_charge": 1.04, "centre's_neighbours": [{"atoms": "Ge2–H4", "group": "H₂, which leaves", "length_ang": 4.648, "bond_order": 0, "charge": 0.0}, {"atoms": "Ge2–O1", "group": "OH", "length_ang": 1.804, "bond_order": 0.79, "charge": -0.91, "hydrogen_bonds_accepted": 0}, {"atoms": "Ge2–Ge3", "group": "GeH₃", "length_ang": 2.439, "bond_order": 0.94, "charge": 0.26}, {"atoms": "Ge2–O7", "group": "OH", "length_ang": 1.837, "bond_order": 0.71, "charge": -0.85, "hydrogen_bonds_accepted": 1}, {"atoms": "Ge2–H10", "group": "H", "length_ang": 1.539, "bond_order": 0.92, "charge": -0.1}]}], "barrier": {"at_25_C_kJ_per_mol": {"ωB97M-V": 163.2, "PBE0-D3(BJ)": 150.5, "r²SCAN-D4": 137.0, "LC-ωPBE-D3(BJ)": 163.3, "ωB97M-V in C-PCM": 174.2}, "range_over_the_methods_kJ_per_mol": 37.2, "that_range_as_percent_of_ωB97M-V's_barrier": 23, "by_ωB97M-V_it_runs": "from the separate reactants to saddle 1", "its_parts_by_ωB97M-V_kJ_per_mol": {"energy_in_a_vacuum": 149.3, "the_continuum": -21.6, "zero_point_energy": -8.1, "thermal_enthalpy": -1.2, "minus_T_times_entropy": 44.9}, "the_same_rise_by_the_structures'_B3LYP-D4_kJ_per_mol": 162.4}, "rates": [{"celsius": 25, "barrier_by_ωB97M-V_kJ_per_mol": 163.2, "log10_of_the_rate_per_second_in_pure_water": {"ωB97M-V": -15.8, "PBE0-D3(BJ)": -13.6, "r²SCAN-D4": -11.2, "LC-ωPBE-D3(BJ)": -15.8, "ωB97M-V in C-PCM": -17.7}}, {"celsius": 80, "barrier_by_ωB97M-V_kJ_per_mol": 172.3, "log10_of_the_rate_per_second_in_pure_water": {"ωB97M-V": -12.6, "PBE0-D3(BJ)": -10.7, "r²SCAN-D4": -8.8, "LC-ωPBE-D3(BJ)": -12.6, "ωB97M-V in C-PCM": -14.2}}, {"celsius": 160, "barrier_by_ωB97M-V_kJ_per_mol": 185.8, "log10_of_the_rate_per_second_in_pure_water": {"ωB97M-V": -9.4, "PBE0-D3(BJ)": -7.9, "r²SCAN-D4": -6.3, "LC-ωPBE-D3(BJ)": -9.5, "ωB97M-V in C-PCM": -10.8}}], "net_reaction": {"about": "That bond's reaction with the neutral reagent, between separate molecules in the continuum with no explicit water, each at 1 mol/L but for water, which is pure. Against eight measured equilibria, ωB97M-V's net reactions are 28 kJ/mol (109%) too favourable for the four in which HF replaces a borate's OH, and 6 (47%) off on average for the rest.", "smiles": "O + [OH][GeH2][GeH3] >> [H][H] + [OH][GeH]([OH])[GeH3]", "free_energy_at_25_C_kJ_per_mol": {"ωB97M-V": -20.8, "PBE0-D3(BJ)": -15.1, "r²SCAN-D4": -26.6, "LC-ωPBE-D3(BJ)": -16.9, "CCSD(T)": -18.1, "ωB97M-V in C-PCM": -23.1}, "energy_without_thermal_terms_by_ωB97M-V_kJ_per_mol": -8.4}, "other_saddles_or_held_points": {"about": "These are the structures' own B3LYP-D4 energies, with no thermal terms, above the reactants' complex. None is on the paths above.", "list": [{"between": ["the reactants' complex", "an adduct"], "is_a_saddle": true, "energy_kJ_per_mol": 86.8, "changing_bonds_ang": ["O–H 1.06", "Ge–O 2.25", "O–H 1.33", "O–H 1.12", "O–H 1.45"]}, {"between": ["an adduct", "a side reaction's product"], "is_a_saddle": true, "energy_kJ_per_mol": 87.0, "changing_bonds_ang": ["O–Ge 2.23", "O–H 1.32", "O–H 1.06", "O–H 1.45", "O–H 1.13"]}, {"between": ["the reactants' complex", "a side reaction's product"], "is_a_saddle": true, "energy_kJ_per_mol": 98.8, "changing_bonds_ang": ["O–Ge 2.06", "O–H 1.52", "Ge–O 2.07", "O–H 1.08", "O–H 1.07", "O–H 1.40", "O–H 1.04", "O–H 1.53", "O–H 1.04", "O–H 1.42"]}, {"between": ["the products' complex", "an adduct"], "is_a_saddle": true, "energy_kJ_per_mol": 156.0, "changing_bonds_ang": ["Ge–H 1.82", "H–H 1.12", "O–H 1.13"]}, {"between": ["the products' complex", "an intermediate with the bond broken and a new group on the centre"], "is_a_saddle": true, "energy_kJ_per_mol": 158.7, "changing_bonds_ang": ["O–H 1.13", "H–H 1.15"]}, {"between": ["the products' complex", "an intermediate with the bond broken and nothing in its place"], "is_a_saddle": false, "energy_kJ_per_mol": 166.0, "changing_bonds_ang": ["Ge–O 3.46"]}, {"between": ["the reactants' complex", "an intermediate with the bond broken and nothing in its place"], "is_a_saddle": true, "energy_kJ_per_mol": 175.8, "changing_bonds_ang": ["Ge–H 1.93", "H–H 0.84", "O–H 1.64"]}, {"between": ["the reactants' complex", "an intermediate with the bond broken and a new group on the centre"], "is_a_saddle": true, "energy_kJ_per_mol": 183.3, "changing_bonds_ang": ["Ge–H 2.36", "Ge–O 1.92"]}]}, "starts_in_the_search": 8932, "series": ["Ge(GeH₃)–H, with H or OH on the centre, in which what changes is the number of OH groups on the centre", "GeH(GeH₃)(OH)–H with each etchant"], "structures_ang": {"the separate cluster": ["O 1.021 1.671 0.957", "Ge -0.526 0.808 0.470", "Ge 0.019 -1.160 -0.861", "H 1.632 1.067 1.407", "H -1.287 0.465 1.771", "H -1.271 1.908 -0.305", "H 0.928 -2.103 -0.048", "H -1.270 -1.915 -1.242", "H 0.755 -0.741 -2.148"], "the reactants' complex": ["O 0.375 1.007 1.661", "Ge 2.101 0.642 1.160", "Ge 2.097 -0.577 -0.952", "H 2.748 -0.147 2.319", "O -0.954 2.314 -0.285", "O -2.034 0.373 -1.856", "O -1.009 -1.326 1.975", "O -1.490 -1.998 -0.624", "H -0.139 0.171 1.807", "H 2.722 2.046 1.052", "H 1.606 -2.024 -0.742", "H 1.170 0.120 -1.964", "H 3.525 -0.625 -1.533", "H -1.622 2.874 0.137", "H -0.482 1.858 0.464", "H -1.643 1.099 -1.304", "H -1.588 0.442 -2.714", "H -1.865 -1.216 2.416", "H -1.228 -1.588 1.043", "H -0.629 -2.299 -0.955", "H -1.661 -1.146 -1.103"], "saddle 1": ["O -0.169 -0.654 -2.421", "Ge 0.941 0.236 -1.061", "Ge -0.849 1.773 -0.438", "H 1.976 0.867 0.264", "O 0.178 -1.229 2.352", "O 1.091 -1.380 -0.136", "O -2.336 -1.707 -1.243", "O 1.413 0.969 2.434", "H 0.451 -1.374 1.397", "H 2.095 0.544 -2.044", "H -0.244 3.164 -0.151", "H -1.512 1.272 0.863", "H -1.939 1.915 -1.520", "H 0.840 0.100 2.514", "H 0.624 -2.062 -0.645", "H 0.345 -1.292 -2.940", "H -0.787 -1.129 2.335", "H -1.544 -1.329 -1.716", "H -3.101 -1.367 -1.729", "H 1.716 0.954 1.346", "H 0.810 1.727 2.541"], "the products' complex": ["O -1.083 1.907 -0.798", "Ge -0.507 1.790 0.908", "Ge 1.870 1.280 1.099", "H -2.857 -1.354 -1.581", "O -0.557 -2.145 1.006", "O 1.268 -1.784 -0.982", "O -1.368 0.353 1.662", "O 0.331 0.282 -2.494", "H -2.292 -0.929 -1.302", "H -1.091 3.047 1.576", "H 2.039 -0.118 1.716", "H 2.510 1.323 -0.297", "H 2.536 2.331 2.007", "H -0.875 -1.244 1.271", "H -0.159 -2.517 1.807", "H 0.635 -1.921 -0.230", "H 2.092 -1.495 -0.563", "H -0.584 1.305 -1.406", "H -2.327 0.487 1.730", "H 0.666 -0.486 -1.963", "H -0.246 -0.111 -3.166"]}, "run_times": ["search by a learned potential (OrbMol-v2) plus a model of solvation, 2 runs (12 to 21 atoms): 287 to 974 s each on 16 vCPUs (AMD EPYC).", "convergence of saddles, with the descents to their ends, by B3LYP-D4 in C-PCM water, in PySCF, 14 runs (21 atoms): 56 to 1,089 s each on 8 vCPUs (AMD EPYC).", "relaxation of the lowest candidates by B3LYP-D4 in C-PCM water, in PySCF, 2 runs (21 atoms): 230 to 300 s each on 8 vCPUs (AMD EPYC).", "vibrations by B3LYP-D4 in C-PCM water, in PySCF, 3 runs (21 atoms): 476 to 644 s each on 16 vCPUs (AMD EPYC, Intel Xeon).", "def2-TZVPD single points in PySCF, in four functionals in SMD water, and in ωB97M-V also in C-PCM and a vacuum, 12 runs (2 to 21 atoms): 5 to 745 s each on 4 vCPUs (AMD EPYC, Intel Xeon).", "search by a learned potential (OrbMol-v2) plus a model of solvation, 4 runs (2 to 10 atoms): 10 to 240 s each on 4 vCPUs (AMD EPYC).", "relaxation of the lowest candidates by B3LYP-D4 in C-PCM water, in PySCF, 5 runs (2 to 12 atoms): 12 to 159 s each on 4 vCPUs (AMD EPYC).", "vibrations by B3LYP-D4 in C-PCM water, in PySCF, 5 runs (2 to 12 atoms): 4 to 235 s each on 4 vCPUs (AMD EPYC, Intel Xeon)."]}